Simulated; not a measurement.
{"formula": "TaNiS3", "space_group": "P2_1/m", "property": "optical response and colour of a metal", "method": {"name": "r²SCAN+rVV10", "program": "dft", "known_error": "In our tests on 21 metals, its reflectance near 633 nm missed the measured one by 4 percentage points in the median, but by 19 to 28 in copper, TiN and AuAl₂, and in an earlier test by 38 in VN."}, "notes": ["The spectrum is that of independent particles, without local fields or spin–orbit coupling. The free electrons' damping isn't calculated, but taken as 0.1 eV. The transitions between bands are smeared by 0.1 eV, and their lifetimes, which would smooth peaks and dips, are left out.", "A reflectance is a flat surface's at normal incidence, and the colour is that of its mirror reflection in daylight. They and ε are means over polarisations. The film is free-standing and has that mean ε, and the sunlight is AM1.5G. The sphere is far smaller than the wavelength, and a value for a range is a mean over photon energy.", "Local fields would change ε most for light polarised perpendicular to its layers.", "The lowest plasmon is taken as the first energy at which ε₁ rises through zero with an ε₂ under 2, or under 5 if that zero is sharp. The strongest peak of energy loss can lie far higher. Over 8 eV ε₁ often grazes zero, so the plasmon can be many eV wide, and another zero could have counted. Its energy hasn't been tested against measurement."], "structure": {"cell": {"a": 5.818, "b": 3.358, "c": 9.8, "beta": 99.18}, "sites": [["Ni", "2e", 0.1744, 0.25, 0.2622], ["Ta", "2e", 0.4948, 0.25, 0.8107], ["S", "2e", 0.2699, 0.25, 0.0466], ["S", "2e", 0.6753, 0.25, 0.6153], ["S", "2e", 0.7972, 0.25, 0.269]], "relaxed_in": "r²SCAN+rVV10", "starting_structure": "a calculated one from the Alexandria database"}, "values": {"unscreened_plasma_energy_of_free_electrons_eV": 2.32, "least_unscreened_plasma_energy_over_polarisations_eV": 1.49, "polarisation_of_plasmon_and_onset": "in the direction in which the crystal conducts best", "lowest_plasmon_eV": 21.08, "interband_onset_eV": null, "reflectance_percent": {"450 nm": 35, "550 nm": 37, "633 nm": 35, "650 nm": 35}, "permittivity_at_633_nm": {"ε1": 7.0, "ε2": 7.8}, "interband_ε2": {"0.5 eV": 30, "0.75 eV": 19, "1 eV": 12, "1.25 eV": 9.8, "1.5 eV": 9.4, "2 eV": 8.1, "3 eV": 8.0, "5 eV": 6.0}, "colour_CIELAB": {"L*": 67, "a*": -2, "b*": 3, "C*": 3}, "sunlight_absorbed_by_an_opaque_piece_percent": 61, "daylight_through_a_10_nm_film_percent": 40, "width_of_hyperbolic_range_eV": 0.0, "absorption_of_a_small_sphere_in_water_um2_per_um3": {"400 to 700 nm": 15, "700 to 1350 nm": 7.9}, "mean_interband_ε2_from_800_to_2500_nm": 15}, "ground_state": {"method": "r²SCAN+rVV10", "program": "dft", "energy_above_hull_meV_per_atom": 105, "magnetic_order": "none"}, "notes_on_the_results": {"notes": ["The free electrons' plasma energy is 2.32 eV (3.1 along b, 2.1 at 13° from a and 1.5 at 22° from c). The plasmon is given for light polarised in the direction in which the crystal conducts best. That polarisation's ε₁ first rises through zero at 1.26 eV, but with an ε₂ of 13 that is too damped to count as a plasmon. The lowest zero that is sharp, or has little loss, is the plasmon at 21.08 eV.", "Up to 8 eV, the mean ε₂ of the transitions between bands has local peaks of 11 at 2.2 eV, 7.7 at 4.4 eV and 6.1 at 7.4 eV. For light polarised in the direction in which the crystal conducts best, the ε₂ of the transitions between bands is already over 1 at 0.3 eV, the lowest energy that is looked at, so no onset is given. A clear window, in which it stays under 1 just above the plasmon, is looked for only where the plasmon lies under 5 eV.", "At 633 nm, by axis, ε is 0.82 + 9.8i along b, 8.0 + 4.9i at 46° from c and 12 + 8.8i at 37° from a. Depending on the polarisation, the reflectance runs from 28 to 40%, a contrast of 13 points by the unrounded values.", "The absorption of a small sphere of it in water has no strong, clear peak between 0.5 and 5 eV, but rises to 52 μm² per μm³ by 5 eV. The sphere's plasmon needs ε₁ near −3.5 and a small ε₂.", "From 0.54 eV to 1.25 eV, ε₁ is negative for one polarisation and positive for another, and that is the widest of several such stretches. But to count as hyperbolic it has to be larger in size than ε₂ in both, and no such range is 0.05 eV wide. Within that stretch it comes nearest at 0.92 eV, where ε is −9.4 + 22i along b and 6.7 + 9.3i at 21° from c."]}, "run_times": {"this_property": ["r²SCAN+rVV10 single point with independent-particle optics (10 atoms, 336 k-points, 168-point k-mesh for the optics, 126 bands, k·p interpolation between the k-points): 85 s on 16 vCPUs (Intel Xeon)."]}}